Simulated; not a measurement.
{"formula": "MgHf5Ru6", "space_group": "Immm", "property": "electric field gradients and quadrupole couplings", "method": {"name": "r²SCAN", "program": "dft", "known_error": "In our tests on 74 crystals, 83 quadrupole couplings of various elements lay typically 10% from the measured ones, and within 25% four times in five, though small ones can be far off."}, "notes": ["The gradients are for atoms at rest. Vzz is the tensor's principal value of largest size. A coupling is the size of eQVzz/h, for the isotope's tabulated quadrupole moment Q (Stone, IAEA, INDC(NDS)-0833, 2021). A site's number counts its element's sites in the structure's order.", "Spin–orbit coupling is left out, which can move the gradients at and beside Hf. In our tests it moved some heavy elements' by next to nothing, and Bi's in Bi₂Se₃ by over half."], "caution": "Some of these results are doubtful; see the notes after them.", "structure": {"cell": {"a": 4.536, "b": 6.425, "c": 13.574}, "sites": [["Mg", "2a", 0, 0, 0], ["Hf", "2d", 0.5, 0, 0.5], ["Hf", "4i", 0, 0, 0.3321], ["Hf", "4j", 0.5, 0, 0.1601], ["Ru", "4h", 0, 0.2435, 0.5], ["Ru", "8l", 0, 0.2527, 0.1685]], "relaxed_in": "r²SCAN", "starting_structure": "a guess, made by putting other elements into another crystal's structure, and relaxing or resizing it with learned potentials"}, "values": {"sites": {"Mg": {"Vzz_1e21_V_per_m2": -0.05, "asymmetry": 0.71, "Vzz_axis": "along a", "isotope": "25Mg", "quadrupole_coupling_size_MHz": 0.222, "highest_NQR_line_MHz": 0.062}, "Hf1": {"Vzz_1e21_V_per_m2": -6.49, "asymmetry": 0.24, "isotope": "177Hf", "quadrupole_coupling_size_MHz": 529, "highest_NQR_line_MHz": 113}, "Hf2": {"Vzz_1e21_V_per_m2": null}, "Hf3": {"Vzz_1e21_V_per_m2": null}, "Ru1": {"Vzz_1e21_V_per_m2": 3.33, "asymmetry": 0.44, "isotope": "101Ru", "quadrupole_coupling_size_MHz": 37.0, "highest_NQR_line_MHz": 10.7}, "Ru2": {"Vzz_1e21_V_per_m2": -2.09, "asymmetry": 0.76, "isotope": "101Ru", "quadrupole_coupling_size_MHz": 23.3, "highest_NQR_line_MHz": 6.41}}}, "ground_state": {"method": "r²SCAN", "program": "dft", "energy_above_hull_meV_per_atom": 0, "magnetic_order": "none"}, "notes_on_the_results": {"notes": ["In 10²¹ V/m², Vzz comes out as +0.8 (asymmetry 0.63) at Hf2 and +2.57 (asymmetry 0.11) at Hf3. That isn't given as a value, since it changes much with the k-points.", "At Mg, a coarser mesh of k-points changes the gradient by 52%.", "At Hf1, Ru1 and Ru2, a coarser mesh of k-points may change the gradient by up to a quarter, or by 0.04 × 10²¹ V/m² where it is small."]}, "run_times": {"this_property": ["r²SCAN single point with electric field gradients, 2 runs (12 atoms): 20 s (480 k-points) and 21 s (960 k-points) on 16 vCPUs (AMD EPYC)."]}}